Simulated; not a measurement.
{"material": "Fm-3m TiN(100) on Fm-3m LaH₂(111)", "family": "joints between two conductors", "design": {"substrate": "LaH2", "film": "TiN", "fit": 1}, "method": "One abrupt interface between two stoichiometric slabs in vacuum, at 0 K, with the film strained to the substrate. Each crystal was relaxed beforehand in r²SCAN+rVV10 in VASP. The learned potential PET-MAD ranked its faces and endings, and with D3 chose the arrangement, and but for a ferromagnet set the film's thinning and inner displacements and each slab's far face, which DFT holds as they are. r²SCAN+rVV10 in our DFT code (PAW, 480 eV, dipole correction) relaxed up to 6 Å on each side of the interface, and the same atoms of each slab alone, for up to three pairs of endings. The values are those of the pair with the highest work of separation less what its two cuts cost in the potential.", "check_against_measurements": {"summary": "The works were compared with published values for 30 pairs. The 6 pairs of solid elements, whose values rest on estimated surface energies, were 0.27 J/m² off (root mean square), but the 24 of a metal on a carbide, nitride or boride, mostly measured as liquid drops and then raised by 28% (the median by which the solid metals' calculated surface energies exceed their liquids' measured surface tensions), were 1.3 J/m² too high on average, and their differences hardly beat predicting none (1.15 against 1.26 J/m²). The work functions of 41 faces, nearly all of elements, were 0.31 eV off, and 0.11 eV too low on average. Works between other compounds, and the distance, are unchecked. About a fifth of the library was added after this comparison: most of its magnets, ordered alloys and semimetals, every crystal of over 24 atoms, and those with Pr, Nd or a noble gas.", "properties": {"work of separation": {"bar": "missed, with an error in a change of 1.18 J/m², against a bar of 0.45 and 1.44 for predicting no change", "least_change_taken_as_resolved": "1.45 J/m²"}, "contact potential": {"bar": "missed, with an error in a change of 0.41 eV, against a bar of 0.30 and 0.82 for predicting no change", "least_change_taken_as_resolved": "0.45 eV"}}}, "warnings": ["Nothing tests whether the two crystals would react, or whether this interface could be grown. Other faces, endings or oxygen contents can give very different values."], "caution": "Some of these results are doubtful; see the notes after them.", "substrate": {"formula": "LaH2", "space_group": "Fm-3m", "lattice_lengths_A": [5.651, 5.651, 5.651], "face": "(111)", "cells_in_the_ending": 1, "outer_planes_before_relaxing": "H, La at 0.8 Å, H at 1.6 Å", "bare_work_function_eV": 2.58}, "film": {"formula": "TiN", "space_group": "Fm-3m", "lattice_lengths_A": [4.233, 4.233, 4.233], "face": "(100)", "cells_in_the_ending": 1, "outer_planes_before_relaxing": "TiN, TiN at 2.1 Å", "bare_work_function_eV": 2.84}, "fit": "14 cells of TiN(100) on 9 of LaH₂(111), with [01-3] along [1-21], in 124.4 Å² and 276 atoms; the film is strained by +3.9% and −4.5% in the plane and +0.5% along its normal", "values": {"work_of_separation_J_per_m2": 1.14, "shortest_distance_across_A": 1.95, "contact_potential_eV": 0.27}, "standard_errors": {}, "definitions": {"work_of_separation_J_per_m2": "The energy to part the interface into two relaxed slabs, with the film still strained.", "shortest_distance_across_A": "The shortest distance between an atom of the substrate and one of the film.", "contact_potential_eV": "The film's work function less the substrate's, on the bare faces that join."}, "search": ["the learned potential PET-MAD, with D3's dispersion, relaxed 32 placings, and has a work of separation of 1.17 J/m² for this one", "LaH₂ ends, before relaxing and in one cell of its face, in H, La at 0.8 Å, H at 1.6 Å", "TiN ends, before relaxing and in one cell of its face, in TiN, TiN at 2.1 Å"], "other_endings": [], "bonding": "shortest distance across 1.95 Å (Ti–H, the film's atom first); contacts within 1.17 times their covalent radii and 0.7 Å of both atoms' shortest: Ti–H 4.0 per nm² at 1.95–2.04 Å, N–La 8.8 per nm² at 2.62–3.24 Å, Ti–La 6.4 per nm² at 3.04–3.45 Å", "structure": {"cell_A": [[0.0, 6.921, 0.0], [-17.981, -3.46, 0.0], [0.0, 0.0, 38.4]], "symbols": "H La H H La H H La H H La H H La H H La H H La H H La H H La H H La H H La H H La H H La H H La H H La H H La H H La H H La H H La H H La H H La H H La H H La H H La H H La H H La H H La H H La H H La H H La H H La H H La H H La H H La H H La H H La H Ti N Ti N Ti N Ti N Ti N Ti N Ti N Ti N Ti N Ti N Ti N Ti N Ti N Ti N Ti N Ti N Ti N Ti N Ti N Ti N Ti N Ti N Ti N Ti N Ti N Ti N Ti N Ti N Ti N Ti N Ti N Ti N Ti N Ti N Ti N Ti N Ti N Ti N Ti N Ti N Ti N Ti N Ti N Ti N Ti N Ti N Ti N Ti N Ti N Ti N Ti N Ti N Ti N Ti N Ti N Ti N Ti N Ti N Ti N Ti N Ti N Ti N Ti N Ti N Ti N Ti N Ti N Ti N Ti N Ti N Ti N Ti N Ti N Ti N Ti N Ti N Ti N Ti N Ti N Ti N Ti N Ti N Ti N Ti N", "substrate_atoms": 108, "positions_from_the_learned_potential_A": [[-15.99, 2.31, 7.19], [-15.98, -0.0, 8.09], [-13.99, 1.15, 8.8], [-15.98, 0.0, 10.43], [-13.98, 1.15, 11.28], [-15.98, 2.31, 12.09], [-13.98, 1.15, 13.72], [-15.98, 2.28, 14.49], [-15.98, -0.02, 15.34], [-15.97, 2.24, 16.89], [-15.95, 0.04, 17.81], [-13.96, 1.33, 18.51], [-11.99, 2.31, 7.19], [-11.99, -0.0, 8.09], [-10.0, 1.15, 8.8], [-11.99, 0.0, 10.43], [-9.99, 1.15, 11.28], [-11.99, 2.31, 12.09], [-9.99, 1.15, 13.72], [-11.99, 2.32, 14.51], [-11.98, 0.02, 15.36], [-12.06, 2.39, 16.93], [-12.12, 0.07, 17.78], [-10.06, 1.27, 17.85], [-13.99, -1.15, 7.19], [-13.99, 3.46, 8.09], [-12.0, 4.61, 8.8], [-13.99, 3.46, 10.43], [-11.98, 4.61, 11.28], [-13.98, -1.15, 12.09], [-11.99, 4.61, 13.72], [-13.97, -1.13, 14.5], [-14.0, 3.48, 15.27], [-13.99, -1.1, 16.91], [-14.11, 3.54, 17.72], [-12.19, -2.31, 18.49], [-8.0, 2.31, 7.19], [-7.99, -0.0, 8.09], [-6.0, 1.15, 8.8], [-7.99, 0.0, 10.43], [-5.99, 1.15, 11.28], [-7.99, 2.31, 12.09], [-5.99, 1.15, 13.72], [-7.98, 2.32, 14.53], [-7.99, 0.02, 15.39], [-7.97, 2.43, 17.0], [-8.01, 0.07, 17.83], [-5.91, 1.04, 18.03], [-9.99, -1.15, 7.19], [-9.99, 3.46, 8.09], [-8.0, 4.61, 8.8], [-9.99, 3.46, 10.43], [-7.99, 4.61, 11.28], [-9.99, -1.15, 12.09], [-7.99, 4.61, 13.72], [-9.99, -1.15, 14.52], [-9.99, 3.47, 15.41], [-10.08, -1.07, 16.97], [-10.07, 3.64, 17.83], [-8.06, 4.74, 18.22], [-4.0, 2.31, 7.19], [-4.0, -0.0, 8.09], [-2.01, 1.15, 8.8], [-4.0, 0.0, 10.43], [-2.0, 1.15, 11.28], [-4.0, 2.31, 12.09], [-2.0, 1.15, 13.72], [-3.99, 2.29, 14.52], [-3.99, -0.02, 15.36], [-3.92, 2.17, 16.97], [-3.78, -0.05, 17.81], [-1.64, 1.19, 18.54], [-6.0, -1.15, 7.19], [-5.99, 3.46, 8.09], [-4.01, 4.61, 8.8], [-5.99, 3.46, 10.43], [-3.99, 4.61, 11.28], [-5.99, 5.77, 12.09], [-4.0, 4.61, 13.72], [-5.99, 5.76, 14.54], [-5.98, 3.45, 15.41], [-6.01, 5.75, 17.01], [-5.87, 3.33, 17.85], [-3.95, 4.55, 17.14], [-0.0, 2.31, 7.19], [-0.0, 6.92, 8.09], [-15.99, -2.31, 8.8], [-0.0, 0.0, 10.43], [-15.98, -2.31, 11.28], [-17.98, -1.15, 12.09], [-15.98, -2.31, 13.72], [-17.97, -1.17, 14.51], [-17.96, 3.45, 15.32], [-17.95, -1.19, 16.92], [-17.94, 3.3, 17.79], [-16.04, -2.27, 17.89], [-2.0, 5.77, 7.19], [-2.0, 3.46, 8.09], [-0.01, 4.61, 8.8], [-2.0, 3.46, 10.43], [-17.98, 1.15, 11.28], [-2.0, 5.77, 12.09], [0.0, 4.61, 13.72], [-1.98, 5.77, 14.51], [-1.99, 3.44, 15.29], [-1.88, 5.71, 16.92], [-1.93, 3.4, 17.77], [-17.91, 0.91, 18.55], [-1.62, 3.26, 31.01], [-0.98, 1.17, 31.21], [-0.98, 1.16, 29.0], [-1.62, 3.26, 29.03], [-1.62, 3.27, 26.92], [-0.98, 1.16, 26.89], [-0.98, 1.17, 24.74], [-1.62, 3.27, 24.77], [-1.63, 3.3, 22.6], [-1.0, 1.19, 22.63], [-1.06, 1.24, 20.56], [-1.69, 3.33, 20.4], [-4.19, 4.75, 31.01], [-3.55, 2.65, 31.21], [-3.55, 2.65, 29.0], [-4.19, 4.75, 29.03], [-4.19, 4.75, 26.92], [-3.55, 2.65, 26.89], [-3.55, 2.67, 24.77], [-4.19, 4.76, 24.8], [-4.19, 4.79, 22.68], [-3.56, 2.68, 22.67], [-3.62, 2.68, 20.66], [-4.25, 4.83, 20.39], [-2.91, 0.54, 31.01], [-2.27, 5.37, 31.21], [-2.27, 5.36, 29.0], [-2.91, 0.54, 29.03], [-2.91, 0.55, 26.92], [-2.26, 5.36, 26.89], [-2.26, 5.38, 24.76], [-2.9, 0.56, 24.79], [-2.92, 0.58, 22.65], [-2.27, 5.4, 22.65], [-2.31, 5.43, 20.63], [-3.01, 0.58, 20.49], [-8.05, 3.51, 31.01], [-7.4, 1.41, 31.21], [-7.4, 1.41, 29.0], [-8.05, 3.51, 29.03], [-8.05, 3.51, 26.92], [-7.4, 1.41, 26.89], [-7.4, 1.41, 24.8], [-8.05, 3.51, 24.83], [-8.05, 3.51, 22.74], [-7.4, 1.42, 22.73], [-7.39, 1.46, 20.76], [-8.04, 3.48, 20.54], [-6.76, -0.69, 31.01], [-6.12, 4.13, 31.21], [-6.12, 4.13, 29.0], [-6.76, -0.69, 29.03], [-6.76, -0.69, 26.92], [-6.12, 4.13, 26.89], [-6.11, 4.13, 24.8], [-6.76, -0.69, 24.82], [-6.79, -0.67, 22.72], [-6.12, 4.16, 22.74], [-6.14, 4.2, 20.79], [-6.81, -0.66, 20.48], [-5.48, 2.03, 31.01], [-4.83, -0.07, 31.21], [-4.84, -0.07, 29.0], [-5.48, 2.03, 29.03], [-5.48, 2.03, 26.92], [-4.83, -0.07, 26.89], [-4.83, -0.06, 24.78], [-5.47, 2.03, 24.82], [-5.48, 2.06, 22.71], [-4.85, -0.04, 22.71], [-4.92, -0.03, 20.75], [-5.52, 2.12, 20.5], [-11.9, 2.27, 31.01], [-11.26, 0.18, 31.21], [-11.26, 0.17, 29.0], [-11.9, 2.27, 29.03], [-11.9, 2.28, 26.92], [-11.26, 0.17, 26.89], [-11.26, 0.16, 24.78], [-11.9, 2.26, 24.79], [-11.92, 2.25, 22.65], [-11.24, 0.14, 22.7], [-11.17, 0.15, 20.74], [-11.83, 2.19, 20.42], [-10.61, -1.93, 31.01], [-9.97, 2.9, 31.21], [-9.97, 2.89, 29.0], [-10.61, -1.93, 29.03], [-10.61, -1.92, 26.92], [-9.97, 2.89, 26.89], [-9.98, 2.89, 24.79], [-10.62, -1.94, 24.81], [-10.62, -1.97, 22.68], [-9.97, 2.85, 22.73], [-9.93, 2.78, 20.79], [-10.55, -2.01, 20.47], [-9.33, 0.79, 31.01], [-8.69, -1.31, 31.21], [-8.69, -1.31, 29.0], [-9.33, 0.79, 29.03], [-9.33, 0.79, 26.92], [-8.69, -1.31, 26.89], [-8.69, -1.32, 24.79], [-9.33, 0.78, 24.82], [-9.3, 0.74, 22.72], [-8.69, -1.34, 22.71], [-8.67, -1.41, 20.72], [-9.27, 0.74, 20.51], [-15.75, 1.04, 31.01], [-15.11, -1.06, 31.21], [-15.11, -1.06, 29.0], [-15.75, 1.04, 29.03], [-15.75, 1.04, 26.92], [-15.11, -1.06, 26.89], [-15.12, -1.06, 24.74], [-15.75, 1.04, 24.77], [-15.76, 1.02, 22.59], [-15.1, -1.09, 22.64], [-15.08, -1.14, 20.66], [-15.75, 0.98, 20.43], [-14.47, 3.76, 31.01], [-13.83, 1.66, 31.21], [-13.83, 1.66, 29.0], [-14.47, 3.76, 29.03], [-14.47, 3.76, 26.92], [-13.82, 1.66, 26.89], [-13.83, 1.66, 24.75], [-14.47, 3.75, 24.77], [-14.44, 3.71, 22.59], [-13.82, 1.62, 22.63], [-13.8, 1.55, 20.54], [-14.43, 3.72, 20.37], [-13.18, -0.45, 31.01], [-12.54, 4.38, 31.21], [-12.54, 4.38, 29.0], [-13.18, -0.44, 29.03], [-13.18, -0.44, 26.92], [-12.54, 4.38, 26.89], [-12.54, 4.35, 24.75], [-13.19, -0.46, 24.78], [-13.17, -0.47, 22.62], [-12.53, 4.35, 22.64], [-12.46, 4.37, 20.56], [-13.11, -0.48, 20.42], [-0.34, 5.98, 31.01], [-17.68, 0.42, 31.21], [-17.68, 0.42, 29.0], [-0.34, 5.98, 29.03], [-0.34, 5.98, 26.92], [-17.68, 0.42, 26.89], [-17.68, 0.42, 24.75], [-0.34, 5.99, 24.77], [-0.35, 6.01, 22.6], [-17.69, 0.44, 22.63], [-17.73, 0.51, 20.55], [-0.36, 6.07, 20.43], [-17.04, -1.68, 31.01], [-16.39, 3.14, 31.21], [-16.39, 3.14, 29.0], [-17.04, -1.68, 29.03], [-17.04, -1.68, 26.92], [-16.39, 3.14, 26.89], [-16.39, 3.13, 24.74], [-17.04, -1.68, 24.77], [-17.06, -1.66, 22.6], [-16.39, 3.14, 22.63], [-16.37, 3.15, 20.64], [-17.03, -1.67, 20.41]], "relaxed_positions_A": [[-15.99, 2.31, 7.19], [-15.98, -0.0, 8.09], [-13.99, 1.15, 8.8], [-15.98, 0.0, 10.43], [-13.98, 1.15, 11.28], [-15.98, 2.31, 12.09], [-13.98, 1.15, 13.72], [-15.98, 2.27, 14.48], [-15.98, 0.01, 15.3], [-15.97, 2.18, 16.91], [-16.0, 0.01, 17.74], [-14.01, 1.35, 18.51], [-11.99, 2.31, 7.19], [-11.99, -0.0, 8.09], [-10.0, 1.15, 8.8], [-11.99, 0.0, 10.43], [-9.99, 1.15, 11.28], [-11.99, 2.31, 12.09], [-9.99, 1.15, 13.72], [-12.02, 2.34, 14.51], [-11.98, 0.04, 15.33], [-12.18, 2.41, 16.95], [-12.2, 0.1, 17.75], [-10.11, 1.31, 17.46], [-13.99, -1.15, 7.19], [-13.99, 3.46, 8.09], [-12.0, 4.61, 8.8], [-13.99, 3.46, 10.43], [-11.98, 4.61, 11.28], [-13.98, -1.15, 12.09], [-11.99, 4.61, 13.72], [-13.96, -1.13, 14.5], [-14.01, 3.47, 15.25], [-14.0, -1.1, 16.94], [-14.16, 3.53, 17.68], [-12.27, -2.34, 18.52], [-8.0, 2.31, 7.19], [-7.99, -0.0, 8.09], [-6.0, 1.15, 8.8], [-7.99, 0.0, 10.43], [-5.99, 1.15, 11.28], [-7.99, 2.31, 12.09], [-5.99, 1.15, 13.72], [-7.98, 2.35, 14.51], [-8.0, 0.05, 15.36], [-7.97, 2.5, 17.04], [-8.05, 0.11, 17.81], [-5.89, 0.98, 17.82], [-9.99, -1.15, 7.19], [-9.99, 3.46, 8.09], [-8.0, 4.61, 8.8], [-9.99, 3.46, 10.43], [-7.99, 4.61, 11.28], [-9.99, -1.15, 12.09], [-7.99, 4.61, 13.72], [-10.01, -1.16, 14.52], [-10.0, 3.46, 15.36], [-10.12, -1.04, 16.97], [-10.21, 3.68, 17.77], [-8.53, 5.02, 18.66], [-4.0, 2.31, 7.19], [-4.0, -0.0, 8.09], [-2.01, 1.15, 8.8], [-4.0, 0.0, 10.43], [-2.0, 1.15, 11.28], [-4.0, 2.31, 12.09], [-2.0, 1.15, 13.72], [-3.98, 2.29, 14.5], [-3.99, -0.0, 15.36], [-3.88, 2.14, 16.96], [-3.74, -0.05, 17.8], [-1.61, 1.18, 18.53], [-6.0, -1.15, 7.19], [-5.99, 3.46, 8.09], [-4.01, 4.61, 8.8], [-5.99, 3.46, 10.43], [-3.99, 4.61, 11.28], [-5.99, 5.77, 12.09], [-4.0, 4.61, 13.72], [-6.01, 5.76, 14.57], [-5.98, 3.44, 15.38], [-6.07, 5.66, 17.09], [-5.81, 3.25, 17.83], [-3.95, 4.54, 16.77], [-0.0, 2.31, 7.19], [-0.0, 6.92, 8.09], [-15.99, -2.31, 8.8], [-0.0, 0.0, 10.43], [-15.98, -2.31, 11.28], [-17.98, -1.15, 12.09], [-15.98, -2.31, 13.72], [-17.98, -1.16, 14.53], [-17.99, 3.42, 15.29], [-18.01, -1.19, 16.98], [-17.93, 3.33, 17.73], [-16.05, -2.28, 16.68], [-2.0, 5.77, 7.19], [-2.0, 3.46, 8.09], [-0.01, 4.61, 8.8], [-2.0, 3.46, 10.43], [-17.98, 1.15, 11.28], [-2.0, 5.77, 12.09], [0.0, 4.61, 13.72], [-1.98, 5.76, 14.5], [-1.98, 3.43, 15.28], [-1.83, 5.69, 16.97], [-1.95, 3.4, 17.75], [-17.93, 0.86, 18.54], [-1.62, 3.2, 30.92], [-0.98, 1.11, 31.12], [-0.98, 1.1, 28.91], [-1.62, 3.2, 28.93], [-1.62, 3.21, 26.83], [-0.98, 1.1, 26.8], [-0.98, 1.12, 24.65], [-1.62, 3.22, 24.7], [-1.63, 3.21, 22.55], [-0.98, 1.12, 22.55], [-1.06, 1.17, 20.49], [-1.68, 3.26, 20.35], [-4.19, 4.69, 30.92], [-3.55, 2.59, 31.12], [-3.55, 2.59, 28.91], [-4.19, 4.69, 28.93], [-4.19, 4.69, 26.83], [-3.55, 2.59, 26.8], [-3.54, 2.59, 24.67], [-4.19, 4.7, 24.73], [-4.18, 4.72, 22.62], [-3.56, 2.63, 22.58], [-3.61, 2.62, 20.58], [-4.24, 4.76, 20.26], [-2.91, 0.48, 30.92], [-2.27, 5.31, 31.12], [-2.27, 5.3, 28.91], [-2.91, 0.48, 28.93], [-2.91, 0.49, 26.83], [-2.27, 5.3, 26.8], [-2.26, 5.32, 24.66], [-2.9, 0.5, 24.72], [-2.93, 0.54, 22.58], [-2.27, 5.34, 22.55], [-2.3, 5.39, 20.56], [-3.0, 0.52, 20.42], [-8.05, 3.45, 30.92], [-7.4, 1.35, 31.12], [-7.41, 1.35, 28.91], [-8.05, 3.45, 28.93], [-8.05, 3.45, 26.83], [-7.4, 1.35, 26.8], [-7.4, 1.33, 24.69], [-8.04, 3.45, 24.75], [-8.06, 3.48, 22.66], [-7.41, 1.37, 22.63], [-7.39, 1.43, 20.66], [-8.01, 3.41, 20.47], [-6.76, -0.75, 30.92], [-6.12, 4.07, 31.12], [-6.12, 4.07, 28.91], [-6.76, -0.75, 28.93], [-6.76, -0.75, 26.83], [-6.12, 4.07, 26.8], [-6.12, 4.09, 24.7], [-6.76, -0.75, 24.74], [-6.79, -0.73, 22.64], [-6.12, 4.09, 22.65], [-6.13, 4.16, 20.71], [-6.79, -0.72, 20.39], [-5.48, 1.97, 30.92], [-4.84, -0.13, 31.12], [-4.84, -0.13, 28.91], [-5.48, 1.97, 28.93], [-5.48, 1.97, 26.83], [-4.83, -0.13, 26.8], [-4.83, -0.12, 24.68], [-5.47, 1.98, 24.74], [-5.48, 1.99, 22.65], [-4.84, -0.11, 22.62], [-4.93, -0.09, 20.66], [-5.52, 2.06, 20.41], [-11.9, 2.21, 30.92], [-11.26, 0.12, 31.12], [-11.26, 0.11, 28.91], [-11.9, 2.21, 28.93], [-11.9, 2.22, 26.83], [-11.26, 0.11, 26.8], [-11.27, 0.11, 24.67], [-11.9, 2.2, 24.71], [-11.91, 2.2, 22.58], [-11.24, 0.08, 22.6], [-11.16, 0.06, 20.64], [-11.83, 2.12, 20.3], [-10.61, -1.99, 30.92], [-9.97, 2.84, 31.12], [-9.97, 2.83, 28.91], [-10.62, -1.99, 28.93], [-10.61, -1.98, 26.83], [-9.97, 2.83, 26.8], [-9.98, 2.82, 24.68], [-10.62, -1.99, 24.73], [-10.6, -2.04, 22.6], [-9.96, 2.79, 22.62], [-9.93, 2.72, 20.66], [-10.56, -2.09, 20.41], [-9.33, 0.73, 30.92], [-8.69, -1.37, 31.12], [-8.69, -1.37, 28.91], [-9.33, 0.73, 28.93], [-9.33, 0.73, 26.83], [-8.69, -1.37, 26.8], [-8.69, -1.37, 24.69], [-9.33, 0.72, 24.74], [-9.29, 0.65, 22.64], [-8.69, -1.39, 22.62], [-8.65, -1.5, 20.56], [-9.27, 0.68, 20.39], [-15.75, 0.98, 30.92], [-15.11, -1.12, 31.12], [-15.11, -1.12, 28.91], [-15.75, 0.98, 28.93], [-15.75, 0.98, 26.83], [-15.11, -1.12, 26.8], [-15.11, -1.13, 24.65], [-15.75, 0.97, 24.69], [-15.74, 0.94, 22.53], [-15.1, -1.15, 22.53], [-15.07, -1.2, 20.54], [-15.76, 0.92, 20.36], [-14.47, 3.7, 30.92], [-13.83, 1.6, 31.12], [-13.83, 1.6, 28.91], [-14.47, 3.7, 28.93], [-14.47, 3.7, 26.83], [-13.82, 1.6, 26.8], [-13.83, 1.61, 24.64], [-14.47, 3.7, 24.69], [-14.45, 3.66, 22.53], [-13.82, 1.57, 22.55], [-13.81, 1.53, 20.49], [-14.43, 3.66, 20.31], [-13.18, -0.51, 30.92], [-12.54, 4.32, 31.12], [-12.54, 4.32, 28.91], [-13.18, -0.5, 28.93], [-13.18, -0.5, 26.83], [-12.54, 4.32, 26.8], [-12.54, 4.28, 24.66], [-13.19, -0.52, 24.7], [-13.17, -0.52, 22.56], [-12.53, 4.29, 22.56], [-12.48, 4.31, 20.51], [-13.11, -0.54, 20.37], [-0.34, 5.92, 30.92], [-17.68, 0.36, 31.12], [-17.68, 0.36, 28.91], [-0.34, 5.92, 28.93], [-0.34, 5.92, 26.83], [-17.68, 0.36, 26.8], [-17.68, 0.37, 24.65], [-0.34, 5.93, 24.7], [-0.34, 5.95, 22.55], [-17.69, 0.39, 22.55], [-17.74, 0.47, 20.48], [-0.36, 6.01, 20.37], [-17.04, -1.74, 30.92], [-16.39, 3.08, 31.12], [-16.4, 3.08, 28.91], [-17.04, -1.74, 28.93], [-17.04, -1.74, 26.83], [-16.39, 3.08, 26.8], [-16.39, 3.07, 24.65], [-17.04, -1.73, 24.69], [-17.06, -1.69, 22.53], [-16.39, 3.09, 22.54], [-16.37, 3.06, 20.54], [-17.04, -1.73, 20.26]], "largest_force_eV_per_A": 0.051}, "notes_on_the_results": {"warnings": ["The interface has rearranged, moving an atom of H in LaH₂ by 1.9 Å. The work includes that, and another search could end elsewhere."]}, "run_times": ["structure search with the learned potential PET-MAD and D3 (276 atoms): 378 s on 16 vCPUs (AMD EPYC).", "r²SCAN+rVV10 relaxation of a slab in our DFT code, 3 runs (108 to 276 atoms): 55 to 2,652 s each on 16 vCPUs (AMD EPYC).", "r²SCAN+rVV10 single point of a slab in our DFT code (276 atoms): 306 s on 60 vCPUs (AMD EPYC).", "r²SCAN+rVV10 single point of a slab in our DFT code, 2 runs (108 to 168 atoms): 49 to 154 s each on 16 vCPUs (AMD EPYC, Intel Xeon)."]}